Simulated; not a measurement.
{"formula": "Ir2GeSb", "space_group": "Pmc2_1", "property": "relaxed structure and formation energy", "method": {"name": "r²SCAN", "program": "our DFT code", "known_error": "On compounds other than oxides and halides in our tests, it missed measured formation enthalpies by 0.06 eV per atom and volumes by 1.6% on average. Its competing phases and elements may have used any of our builds. Put on one zero, their energies agreed within 0.13 meV per atom in nine of ten, but about one magnetic run in fifty ended in another state."}, "notes": ["A learned potential took the relaxation's first steps, and DFT finished it. No distortion of lower symmetry was looked for, except any that an order of spins or orbitals brings, so the crystal may be unstable against one.", "The values with spin–orbit coupling rest on a further run, with no atom moved. All the others leave it out. In our tests on six compounds, our DFT code and VASP differed by 0.01 eV per atom on average in the coupling's effect on the formation energy.", "The hull is built from a list of measured and predicted phases of these elements, in the same method. Most of those were relaxed by a learned potential and then loosely by DFT, which in a few left the potential's cell as it was.", "In our tests the cohesive energies of 22 transition metals missed by 0.4 eV per atom on average, and a compound carries its elements' errors in proportion.", "The states at the Fermi level are averaged over about 0.1 eV.", "A label such as Ir1 counts that element's sites, in the structure's order.", "The formation energy is relative to fcc Ir, diamond Ge and rhombohedral Sb.", "Our list of phases has no other structure of this formula, so none was compared."], "values": {"formation_energy_eV_per_atom": -0.288, "energy_above_hull_meV_per_atom": 42, "cohesive_energy_eV_per_atom": 5.46, "band_gap_eV": 0.0, "states_at_fermi_level_per_eV_per_atom": 0.15, "unenhanced_sommerfeld_coefficient_mJ_per_K2_per_mol_of_atoms": 0.35, "density_g_per_cm3": 13.79, "volume_Å3_per_atom": 17.43, "magnetic_order": "none", "formation_energy_with_spin_orbit_eV_per_atom": -0.255, "band_gap_with_spin_orbit_eV": 0.0, "states_at_fermi_level_with_spin_orbit_per_eV_per_atom": 0.16, "dimensions_of_bonding": 3, "is_polar": true, "nearest_neighbours_Å": {"Ir–Ge": 2.41, "Ir–Sb": 2.61}, "neighbours": {"Ir1": "2 Ge at 2.41 and 3.03 Å, 4 Sb (2 at 2.61 and 2 at 2.72 Å) and 4 Ir (2 at 2.99 and 2 at 3.20 Å)", "Ir2": "4 Ge (2 at 2.49 and 2 at 2.65 Å), 2 Sb at 2.64 Å and 4 Ir (2 at 2.87 and 2 at 3.20 Å)", "Ge": "6 Ir (5 at 2.41 to 2.65 and 1 at 3.03 Å)", "Sb": "6 Ir (2 at 2.61, 2 at 2.64 and 2 at 2.72 Å)"}, "shortest_distances_of_other_pairs_Å": {"Ge–Sb": 3.19, "Ge–Ge": 3.41, "Sb–Sb": 3.53}, "lowest_mixture_of_other_formulas": [{"formula": "IrGe", "space_group": "Pnma", "share_of_atoms": 0.5, "formation_energy_eV_per_atom": -0.335, "structure_is_from": "the Materials Project"}, {"formula": "IrSb2", "space_group": "P2_1/c", "share_of_atoms": 0.375, "formation_energy_eV_per_atom": -0.434, "structure_is_from": "the Materials Project"}, {"formula": "Ir", "share_of_atoms": 0.125}], "energy_above_that_mixture_meV_per_atom": 42}, "structure": {"cell": {"a": 3.791, "b": 6.469, "c": 5.685}, "sites": [["Ir", "2a", 0, 0.0718, 0], ["Ir", "2b", 0.5, 0.469, 0.0233], ["Ge", "2a", 0, 0.3539, 0.7243], ["Sb", "2b", 0.5, 0.1612, 0.329]], "relaxed_in": "r²SCAN", "before_relaxation": {"source": "a calculated one from the Open Quantum Materials Database", "space_group": "Pmc2_1", "cell": {"a": 3.83, "b": 6.497, "c": 5.717}, "sites": [["Ir", "2a", 0, 0.0707, 0], ["Ir", "2b", 0.5, 0.4666, 0.0195], ["Ge", "2a", 0, 0.3535, 0.7203], ["Sb", "2b", 0.5, 0.1609, 0.3274]]}}, "notes_on_the_results": {"notes": ["No lower state came from starting with parallel spins."]}, "run_times": {"relaxation_and_ground_state": ["The learned potential PET-MAD, first guess at the structure, which DFT may not use (8 atoms): 12 s on 4 vCPUs (AMD EPYC).", "Our DFT code, r²SCAN single point, 5 runs (8 atoms): from 12 s (60 k-points, spin-polarised) to 27 s (648 k-points) on 4 vCPUs (AMD EPYC), summing to 93 s.", "Our DFT code, r²SCAN relaxation (8 atoms, 280 k-points, 8 steps): 16 s on 16 vCPUs (AMD EPYC).", "Our DFT code, r²SCAN single point with band energies (8 atoms, 320 k-points, bands at 256 k-points): 11 s on 16 vCPUs (AMD EPYC).", "Our DFT code, r²SCAN single point with density of states (8 atoms, 160 k-points, 1,280-point k-mesh for the density of states): 11 s on 16 vCPUs (AMD EPYC).", "Our DFT code, r²SCAN+SOC single point with density of states (8 atoms, 160 k-points, 1,280-point k-mesh for the density of states): 35 s on 16 vCPUs (AMD EPYC).", "Together these used 26 vCPU-minutes."]}}